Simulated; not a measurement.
{"subject": "Diffusion of Mg along the Σ7 (0001) twist boundary of Ru (hcp)", "series": ["Solutes and the host's own atoms diffusing along the Σ7 (0001) twist boundary of Ru (hcp), in which the moving element changes", "Diffusion of Mg along grain boundaries of Ru (hcp), in which the boundary changes", "Diffusion of Mg along the Σ7 (0001) twist boundary of metals, in which the host changes"], "method": "Plane-wave PAW r²SCAN, at a cutoff of 450 eV, with no spin–orbit coupling, zero-point energy, tunnelling or entropy. The periodic cell has 252 sites and one defect, 12.4 Å from its images. Its size is fixed, as are the atoms at its second boundary, 12.9 Å away. The perfect crystal's cell has 96 sites, and meshes that are about as dense. A learned potential proposed the defect's forms and the hops between them, some of several atoms at once, within about 4.5 Å of the boundary. An optimiser of ours then relaxed on r²SCAN's forces the forms that might be lowest, and the forms and saddles of the lowest routes, aiming at 0.03 eV/Å, on 4 k-points and with a Gaussian smearing of 0.25 eV. Those runs had no spin. It passed by those of the host's hops that the potential, corrected by the case's DFT results, put about 0.3 eV or more under their route's top. Hops in which atoms pass from site to site in a ring round the cell were left out. Each relaxed hop was traced from end to end, in steps that move no atom by more than about 1 Å, so a short one may have no points but its ends and its top. No frequencies were calculated. Each energy is a single point on 20 k-points, with a search for lower electronic states, extrapolated from a smearing of 0.15 eV. There the program solves a few k-points and interpolates to the rest, and the search's trials take a coarser mesh. The other methods are such single points on r²SCAN's deciding structures, on 20 k-points, scaled to their own volume of Ru: PBEsol (360 eV, lengths × 0.9954) and RPBE (360 eV, lengths × 1.0116). Lengths, charges and moments are r²SCAN's. A route is a chain of hops that carries Mg on without end, at least partly along the named direction, and its migration barrier is its highest point over that defect's lowest form. A guest and its vacancy or extra atom travel together, within about half the cell's width, so routes on which they part are left out. Each activation energy counts from the lowest state in its own cell, so where the boundary binds the mover it can have a higher one than the crystal and still carry more. An activation energy adds the cost of forming that defect from the lowest state of Mg in the same cell, with the host's atoms taken from or given to the perfect crystal.", "known_errors": "In random cases without a gap, a second search, twice as hard and on another potential, changed the easiest direction's value by 0.03 eV on average (2% of the mean value), and by over 0.1 eV in 4 of 32, and the other direction's by 0.02 eV on average (1% of the mean value), and by over 0.1 eV in 3 of 32. In tests, mostly of metals' grain boundaries, a new search in a cell of about twice the area changed the easiest direction's value by 0.15 eV on average (8% of the mean value), and by over 0.1 eV in 7 of 12, and the other direction's by 0.13 eV on average (6% of the mean value), and by over 0.1 eV in 3 of 11. One ordered boundary or interface at 0 K isn't a real one, which is more disordered and has many routes.", "lab_check": "This sort missed its lab check, of activation energies in metals. Differences between guests in one metal were off by 0.41 eV, or 148% of their measured size. Differences between metals' self-diffusion were off by 0.50 eV, or 54% of their measured size. Most guests' measurements are of the triple product, which includes segregation, and were compared with the route's top over the guest in the perfect crystal. The median of three of our higher-energy boundaries stood for a polycrystal. Each was taken in its easiest direction, though a real polycrystal needs the harder ones too.", "clean_boundary": {"method": "r²SCAN", "crystal": "hcp", "sigma": 7, "disorientation_deg": 21.79, "energy_J_m2": 1.159, "excess_volume_A": 0.14, "work_of_separation_J_m2": 4.52, "roomiest_hole_radius_A": 1.98, "roomiest_hole_radius_in_the_bulk_A": 1.89, "repeat_in_coincidence_cells": 1, "found_by": "A search of 5,149 trials on interatomic potentials, ranked by the learned PET-MAD, varied the grains' slide, the boundary's number of atoms and its repeat, at the crystal's composition. r²SCAN relaxed the lowest candidates, and this is the lowest of those that ended soundly, or the simplest that ties with it. Another form lies within 3% of its energy."}, "in_the_perfect_crystal": [{"defect": "Mg on a site", "searched": {"PET-MAD": {"starts": 5, "forms": 1}, "r²SCAN": {"forms": 1}}, "forms": [{"form": "A", "Mg": {"neighbours_A": {"Ru": [2.69, 2.69, 2.69, 2.69, 2.69, 2.69, 2.74, 2.74, 2.74, 2.74, 2.74, 2.74]}, "next_atom_beyond_those_A": 3.77, "Voronoi_volume_A3": 14.1, "from_the_nearest_Ru_site_A": 0.0, "Bader_charge_e": 1.6}, "over_the_lowest_form_eV": {"r²SCAN": 0.0}}], "lowest_form_over_the_lowest_state_of_Mg_here_eV": {"r²SCAN": 0.0, "PBEsol": 0.0, "RPBE": 0.0}}, {"defect": "Mg in place of Ru, with one Ru vacancy", "searched": {"PET-MAD": {"starts": 40, "forms": 9, "paths": 32}, "r²SCAN": {"forms": 5, "paths": 3, "further_tops_looked_at": 1}}, "forms": [{"form": "A", "Mg": {"neighbours_A": {"Ru": [2.64, 2.65, 2.68, 2.68, 2.73, 2.73, 2.73, 2.78, 2.79, 2.8, 2.81]}, "next_atom_beyond_those_A": 3.66, "Voronoi_volume_A3": 15.7, "from_the_nearest_Ru_site_A": 0.15, "Bader_charge_e": 1.59}, "emptiest_Ru_site_before_it_was_emptied": {"neighbours_A": {"Ru": [2.64, 2.64, 2.64, 2.64, 2.64, 2.64, 2.7, 2.7, 2.7, 2.7, 2.7, 2.7]}, "next_atom_beyond_those_A": 3.78, "Voronoi_volume_A3": 13.5}, "nearest_atom_to_that_site_now_A": 2.5, "Mg_to_that_A": 2.5, "over_the_lowest_form_eV": {"r²SCAN": 0.0}}, {"form": "B", "Mg": {"neighbours_A": {"Ru": [2.66, 2.66, 2.68, 2.68, 2.69, 2.72, 2.74, 2.74, 2.78, 2.79, 2.87]}, "next_atom_beyond_those_A": 3.66, "Voronoi_volume_A3": 15.6, "from_the_nearest_Ru_site_A": 0.12, "Bader_charge_e": 1.58}, "emptiest_Ru_site_before_it_was_emptied": {"neighbours_A": {"Ru": [2.64, 2.64, 2.64, 2.64, 2.64, 2.64, 2.7, 2.7, 2.7, 2.7, 2.7, 2.7]}, "next_atom_beyond_those_A": 3.78, "Voronoi_volume_A3": 13.5}, "nearest_atom_to_that_site_now_A": 2.59, "Mg_to_that_A": 2.59, "over_the_lowest_form_eV": {"r²SCAN": 0.07}}, {"form": "C", "Mg": {"neighbours_A": {"Ru": [2.69, 2.69, 2.69, 2.69, 2.69, 2.69, 2.73, 2.74, 2.74, 2.74, 2.74, 2.75]}, "next_atom_beyond_those_A": 3.76, "Voronoi_volume_A3": 14.1, "from_the_nearest_Ru_site_A": 0.0, "Bader_charge_e": 1.59}, "emptiest_Ru_site_before_it_was_emptied": {"neighbours_A": {"Ru": [2.64, 2.64, 2.64, 2.64, 2.64, 2.64, 2.7, 2.7, 2.7, 2.7, 2.7, 2.7]}, "next_atom_beyond_those_A": 3.78, "Voronoi_volume_A3": 13.5}, "nearest_atom_to_that_site_now_A": 2.61, "Mg_to_that_A": 4.68, "over_the_lowest_form_eV": {"r²SCAN": 0.22}}], "lowest_form_over_the_lowest_state_of_Mg_here_eV": {"r²SCAN": 2.55, "PBEsol": 2.73, "RPBE": 2.38}, "main_hops": [{"hop": 1, "between_forms": ["B", "B"], "atoms_that_move_A": [["Mg", 2.47]], "Mg_at_the_top": {"neighbours_A": {"Ru": [2.43, 2.48, 2.49, 2.56, 2.89, 2.89, 2.89, 2.89]}, "next_atom_beyond_those_A": 3.48, "Voronoi_volume_A3": 17.4, "Bader_charge_e": 1.58}, "top_over_its_two_ends_eV": {"r²SCAN": [0.76, 0.76]}, "top_over_the_lowest_form_eV": {"r²SCAN": 0.83}}, {"hop": 2, "between_forms": ["B", "B"], "atoms_that_move_A": [["Ru", 2.77]], "Ru_at_the_top": {"neighbours_A": {"Ru": [2.37, 2.45, 2.45, 2.82, 2.82, 2.82, 2.82], "Mg": [2.58]}, "next_atom_beyond_those_A": 3.48, "Voronoi_volume_A3": 16.9, "Bader_charge_e": -0.11}, "top_over_its_two_ends_eV": {"r²SCAN": [2.22, 2.22]}, "top_over_the_lowest_form_eV": {"r²SCAN": 2.3}}, {"hop": 3, "between_forms": ["B", "C"], "atoms_that_move_A": [["Ru", 2.62]], "Ru_at_the_top": {"neighbours_A": {"Ru": [2.4, 2.44, 2.44, 2.53, 2.81, 2.81, 2.83, 2.83]}, "next_atom_beyond_those_A": 3.47, "Voronoi_volume_A3": 16.8, "Bader_charge_e": 0.06}, "top_over_its_two_ends_eV": {"r²SCAN": [2.27, 2.12]}, "top_over_the_lowest_form_eV": {"r²SCAN": 2.34}}], "lowest_route_in_any_direction": {"hops_in_a_repeat": 5, "repeat_A": 2.7, "highest_hop": 3, "migration_barrier_eV": {"r²SCAN": 2.34, "PBEsol": 2.43, "RPBE": 2.16}}}, {"defect": "Mg as an interstitial, or on a site beside an interstitial Ru atom", "not_calculated": "The learned potential put this defect's forms, and any routes that it found, over 1 eV above another's."}], "at_the_boundary": [{"defect": "Mg on a site", "searched": {"PET-MAD": {"starts": 22, "forms": 6}, "r²SCAN": {"forms": 3}}, "forms": [{"form": "A", "Mg": {"height_A": 1.06, "neighbours_A": {"Ru": [2.61, 2.72, 2.72, 2.72, 2.72, 2.72, 2.73, 2.75, 2.79, 2.81, 2.82, 3.03, 3.37]}, "next_atom_beyond_those_A": 3.77, "Voronoi_volume_A3": 14.8, "from_the_nearest_Ru_site_A": 0.11, "Bader_charge_e": 1.59}, "over_the_lowest_form_eV": {"r²SCAN": 0.0}}, {"form": "B", "Mg": {"height_A": 1.1, "neighbours_A": {"Ru": [2.5, 2.65, 2.67, 2.69, 2.72, 2.76, 2.81, 2.81, 2.82, 2.82, 3.01, 3.21]}, "next_atom_beyond_those_A": 3.38, "Voronoi_volume_A3": 15.0, "from_the_nearest_Ru_site_A": 0.1, "Bader_charge_e": 1.59}, "over_the_lowest_form_eV": {"r²SCAN": 0.04}}], "lowest_form_over_the_lowest_state_of_Mg_here_eV": {"r²SCAN": 0.0, "PBEsol": 0.0, "RPBE": 0.0}}, {"defect": "Mg in place of Ru, with one Ru vacancy", "searched": {"PET-MAD": {"starts": 192, "forms": 171, "paths": 405}, "r²SCAN": {"forms": 19, "paths": 16, "further_tops_looked_at": 15}}, "forms": [{"form": "A", "Mg": {"height_A": 0.0, "neighbours_A": {"Ru": [2.79, 2.79, 2.86, 2.86, 2.91, 2.91, 3.09, 3.1, 3.1, 3.1, 3.14, 3.15]}, "next_atom_beyond_those_A": 3.5, "Voronoi_volume_A3": 19.1, "from_the_nearest_Ru_site_A": 1.24, "Bader_charge_e": 1.62}, "emptiest_Ru_site_before_it_was_emptied": {"height_A": 1.19, "neighbours_A": {"Ru": [2.48, 2.58, 2.58, 2.63, 2.63, 2.65, 2.73, 2.75, 2.75, 2.75]}, "next_atom_beyond_those_A": 3.11, "Voronoi_volume_A3": 14.1}, "nearest_atom_to_that_site_now_A": 1.24, "Mg_to_that_A": 1.24, "over_the_lowest_form_eV": {"r²SCAN": 0.0}}, {"form": "B", "Mg": {"height_A": 1.05, "neighbours_A": {"Ru": [2.63, 2.7, 2.71, 2.72, 2.72, 2.73, 2.74, 2.75, 2.79, 2.81, 2.82, 3.02, 3.37]}, "next_atom_beyond_those_A": 3.77, "Voronoi_volume_A3": 14.8, "from_the_nearest_Ru_site_A": 0.12, "Bader_charge_e": 1.59}, "emptiest_Ru_site_before_it_was_emptied": {"height_A": 1.19, "neighbours_A": {"Ru": [2.48, 2.58, 2.58, 2.63, 2.63, 2.65, 2.73, 2.75, 2.75, 2.75]}, "next_atom_beyond_those_A": 3.11, "Voronoi_volume_A3": 14.1}, "nearest_atom_to_that_site_now_A": 2.35, "Mg_to_that_A": 6.4, "over_the_lowest_form_eV": {"r²SCAN": 1.09}}, {"form": "C", "Mg": {"height_A": 1.05, "neighbours_A": {"Ru": [2.67, 2.67, 2.67, 2.68, 2.71, 2.76, 2.78, 2.84, 2.89, 2.92, 2.99]}, "next_atom_beyond_those_A": 3.49, "Voronoi_volume_A3": 16.5, "from_the_nearest_Ru_site_A": 0.26, "Bader_charge_e": 1.58}, "emptiest_Ru_site_before_it_was_emptied": {"height_A": 1.16, "neighbours_A": {"Ru": [2.6, 2.61, 2.62, 2.63, 2.65, 2.7, 2.7, 2.72, 2.73, 2.74, 2.75]}, "next_atom_beyond_those_A": 3.11, "Voronoi_volume_A3": 14.0}, "nearest_atom_to_that_site_now_A": 2.46, "Mg_to_that_A": 2.46, "over_the_lowest_form_eV": {"r²SCAN": 1.2}}, {"form": "D", "Mg": {"height_A": 1.05, "neighbours_A": {"Ru": [2.64, 2.67, 2.67, 2.67, 2.72, 2.73, 2.82, 2.86, 2.87, 2.91, 3.14, 3.22]}, "next_atom_beyond_those_A": 3.62, "Voronoi_volume_A3": 16.5, "from_the_nearest_Ru_site_A": 0.25, "Bader_charge_e": 1.58}, "emptiest_Ru_site_before_it_was_emptied": {"height_A": 1.16, "neighbours_A": {"Ru": [2.6, 2.61, 2.62, 2.63, 2.65, 2.7, 2.7, 2.72, 2.73, 2.74, 2.75]}, "next_atom_beyond_those_A": 3.11, "Voronoi_volume_A3": 14.0}, "nearest_atom_to_that_site_now_A": 2.47, "Mg_to_that_A": 2.47, "over_the_lowest_form_eV": {"r²SCAN": 1.25}}, {"form": "E", "Mg": {"height_A": 1.06, "neighbours_A": {"Ru": [2.62, 2.69, 2.71, 2.71, 2.71, 2.72, 2.73, 2.74, 2.8, 2.8, 2.82, 3.03, 3.36]}, "next_atom_beyond_those_A": 3.76, "Voronoi_volume_A3": 14.7, "from_the_nearest_Ru_site_A": 0.12, "Bader_charge_e": 1.59}, "emptiest_Ru_site_before_it_was_emptied": {"height_A": 1.16, "neighbours_A": {"Ru": [2.6, 2.61, 2.62, 2.63, 2.65, 2.7, 2.7, 2.72, 2.73, 2.74, 2.75]}, "next_atom_beyond_those_A": 3.11, "Voronoi_volume_A3": 14.0}, "nearest_atom_to_that_site_now_A": 2.51, "Mg_to_that_A": 4.52, "over_the_lowest_form_eV": {"r²SCAN": 1.45}}], "lowest_form_over_the_lowest_state_of_Mg_here_eV": {"r²SCAN": 0.75, "PBEsol": 0.82, "RPBE": 0.64}, "main_hops": [{"hop": 1, "between_forms": ["D", "C"], "atoms_that_move_A": [["Mg", 2.23]], "Mg_at_the_top": {"height_A": 1.05, "neighbours_A": {"Ru": [2.48, 2.53, 2.54, 2.6, 2.8, 2.89, 2.92, 3.07]}, "next_atom_beyond_those_A": 3.32, "Voronoi_volume_A3": 17.9, "Bader_charge_e": 1.58}, "top_over_its_two_ends_eV": {"r²SCAN": [0.49, 0.53]}, "top_over_the_lowest_form_eV": {"r²SCAN": 1.74}}, {"hop": 2, "between_forms": ["one that isn't listed", "E"], "atoms_that_move_A": [["Ru", 2.43]], "Ru_at_the_top": {"height_A": 0.01, "neighbours_A": {"Ru": [2.55, 2.58, 2.67, 2.68, 2.77, 2.78, 2.92, 2.94]}, "next_atom_beyond_those_A": 3.28, "Voronoi_volume_A3": 17.7, "Bader_charge_e": 0.09, "moment_muB": 1.05}, "top_over_the_lowest_form_eV": {"r²SCAN": 2.62}}, {"hop": 3, "between_forms": ["one that isn't listed", "B"], "atoms_that_move_A": [["Ru", 2.77]], "Ru_at_the_top": {"height_A": 0.87, "neighbours_A": {"Ru": [2.37, 2.48, 2.51, 2.54, 2.55]}, "next_atom_beyond_those_A": 3.04, "Voronoi_volume_A3": 17.0, "Bader_charge_e": 0.03}, "top_over_the_lowest_form_eV": {"r²SCAN": 2.67}}, {"hop": 4, "between_forms": ["B", "E"], "atoms_that_move_A": [["Ru", 2.56]], "Ru_at_the_top": {"height_A": 0.92, "neighbours_A": {"Ru": [2.46, 2.46, 2.51, 2.58, 2.65, 2.73]}, "next_atom_beyond_those_A": 3.01, "Voronoi_volume_A3": 17.0, "Bader_charge_e": 0.03}, "top_over_its_two_ends_eV": {"r²SCAN": [1.6, 1.25]}, "top_over_the_lowest_form_eV": {"r²SCAN": 2.69}}, {"hop": 5, "between_forms": ["one that isn't listed", "one that isn't listed"], "atoms_that_move_A": [["Ru", 2.69]], "Ru_at_the_top": {"height_A": 0.92, "neighbours_A": {"Ru": [2.41, 2.45, 2.54, 2.56, 2.64, 2.77, 2.94]}, "next_atom_beyond_those_A": 3.1, "Voronoi_volume_A3": 17.0, "Bader_charge_e": 0.04}, "top_over_the_lowest_form_eV": {"r²SCAN": 2.7}}], "lowest_route_along_[3-1-20]": {"hops_in_a_repeat": 29, "repeat_A": {"[3-1-20]": 6.2, "[-15-40]": 3.57}, "highest_hop": 5, "migration_barrier_eV": {"r²SCAN": 2.7, "PBEsol": 2.92, "RPBE": 2.61}}, "lowest_route_along_[-15-40]": {"hops_in_a_repeat": 29, "repeat_A": {"[3-1-20]": 6.2, "[-15-40]": 3.57}, "highest_hop": 5, "migration_barrier_eV": {"r²SCAN": 2.7, "PBEsol": 2.92, "RPBE": 2.61}}}, {"defect": "Mg as an interstitial, or on a site beside an interstitial Ru atom", "not_calculated": "The learned potential put this defect's forms, and any routes that it found, over 1 eV above another's."}], "result": {"in the perfect crystal": {"carried_in_r²SCAN_by": "Mg in place of Ru, with one Ru vacancy", "activation_energy_eV": {"r²SCAN": 4.9, "PBEsol": 5.16, "RPBE": 4.54}}, "along [3-1-20]": {"carried_in_r²SCAN_by": "Mg in place of Ru, with one Ru vacancy", "activation_energy_eV": {"r²SCAN": 3.45, "PBEsol": 3.74, "RPBE": 3.25}}, "along [-15-40]": {"carried_in_r²SCAN_by": "Mg in place of Ru, with one Ru vacancy", "activation_energy_eV": {"r²SCAN": 3.45, "PBEsol": 3.74, "RPBE": 3.25}}, "easiest_top_over_the_lowest_state_in_the_perfect_crystal_eV": {"r²SCAN": 2.7, "PBEsol": 2.98, "RPBE": 2.55}, "easiest_direction_less_the_perfect_crystal_eV": {"r²SCAN": -1.45, "PBEsol": -1.42, "RPBE": -1.29}, "with_the_segregation_energy_counted": {"about": "That difference plus the segregation energy is the change in the activation energy of the flux of Mg, while it's dilute and in equilibrium with the perfect crystal. A strongly bound one soon fills its sites, and then gains less.", "easiest_direction_less_the_perfect_crystal_eV": {"r²SCAN": -2.2, "PBEsol": -2.18, "RPBE": -1.99}, "agreement": "The methods agree on the sign. In r²SCAN, PBEsol and RPBE that flux has a lower activation energy along the boundary. They span 0.21 eV, or 10% of the largest."}, "log10_rates": {"about": "The common logarithm of (kT/h) exp(−E/kT), per second, with that activation energy as E. The prefactor is assumed, and entropies and correlation are left out, so it may be off by a few powers of ten.", "at_100_C": {"easiest direction": {"r²SCAN": -33.7, "PBEsol": -37.6, "RPBE": -31.0, "spread": 6.6}, "perfect crystal": {"r²SCAN": -53.3, "PBEsol": -56.8, "RPBE": -48.4, "spread": 8.4}}, "at_400_C": {"easiest direction": {"r²SCAN": -12.7, "PBEsol": -14.9, "RPBE": -11.2, "spread": 3.7}, "perfect crystal": {"r²SCAN": -23.5, "PBEsol": -25.5, "RPBE": -20.8, "spread": 4.7}}}}, "structures": {"of": "Mg in place of Ru, with one Ru vacancy, at the boundary, relaxed in r²SCAN", "cell_A": [[12.3917, 0.0, 0.0], [-6.1959, 10.7316, 0.0], [0.0, 0.0, 25.8435]], "boundary_at_z_A": 12.92, "symbols": "Ru Ru Ru Ru Ru Ru Ru Ru Ru Ru Ru Ru Ru Ru Ru Ru Ru Ru Ru Ru Ru Ru Ru Ru Ru Ru Ru Ru Ru Ru Ru Ru Ru Ru Ru Ru Ru Ru Ru Ru Ru Ru Ru Ru Ru Ru Ru Ru Ru Ru Ru Ru Ru Ru Ru Ru Ru Ru Ru Ru Ru Ru Ru Ru Ru Ru Ru Ru Ru Ru Ru Ru Ru Ru Ru Ru Ru Ru Ru Ru Ru Ru Ru Ru Ru Ru Ru Ru Ru Ru Ru Ru Ru Ru Ru Ru Ru Ru Ru Ru Ru Ru Ru Ru Ru Ru Ru Ru Ru Ru Ru Ru Ru Ru Ru Ru Ru Ru Ru Ru Ru Ru Ru Ru Ru Ru Ru Ru Ru Ru Ru Ru Ru Ru Ru Ru Ru Ru Ru Ru Ru Ru Ru Ru Ru Ru Ru Ru Ru Ru Ru Ru Ru Ru Ru Ru Ru Ru Ru Ru Ru Ru Ru Ru Ru Ru Ru Ru Ru Ru Ru Ru Ru Ru Ru Ru Ru Ru Ru Ru Ru Ru Ru Ru Ru Ru Ru Ru Ru Ru Ru Ru Ru Ru Ru Ru Ru Ru Ru Ru Ru Ru Ru Ru Ru Ru Ru Ru Ru Ru Ru Ru Ru Ru Ru Ru Ru Ru Ru Ru Ru Ru Ru Ru Ru Ru Ru Ru Ru Ru Ru Ru Ru Ru Ru Ru Ru Ru Ru Ru Ru Ru Ru Ru Ru Ru Ru Ru Ru Ru Mg", "lowest_form_A": [[2.06, 3.58, 1.09], [-0.6, 4.1, 1.16], [-2.34, 2.05, 1.16], [-3.25, 4.58, 1.16], [0.36, 1.55, 1.19], [1.16, 6.06, 1.19], [4.67, 3.12, 1.19], [-4.67, 3.12, 24.66], [-0.36, 1.55, 24.66], [-1.16, 6.06, 24.66], [2.34, 2.05, 24.69], [3.25, 4.58, 24.69], [0.6, 4.1, 24.69], [-2.06, 3.58, 24.75], [8.26, 7.15, 1.09], [5.6, 7.68, 1.16], [3.85, 5.62, 1.16], [2.94, 8.16, 1.16], [6.56, 5.12, 1.19], [7.35, 9.64, 1.19], [10.87, 6.7, 1.19], [1.52, 6.7, 24.66], [5.83, 5.12, 24.66], [5.04, 9.64, 24.66], [8.54, 5.62, 24.69], [9.45, 8.16, 24.69], [6.8, 7.68, 24.69], [4.13, 7.15, 24.75], [2.06, 10.73, 1.09], [-0.6, 11.26, 1.16], [-2.34, 9.2, 1.16], [-3.25, 11.74, 1.16], [0.36, 8.7, 1.19], [1.16, 13.22, 1.19], [4.67, 10.27, 1.19], [-4.67, 10.27, 24.66], [-0.36, 8.7, 24.66], [-1.16, 13.22, 24.66], [2.34, 9.2, 24.69], [3.25, 11.74, 24.69], [0.6, 11.26, 24.69], [-2.06, 10.73, 24.75], [-4.69, 4.07, 3.26], [-1.16, 1.04, 3.26], [-0.3, 5.62, 3.27], [3.25, 2.55, 3.26], [0.6, 3.08, 3.26], [2.38, 5.11, 3.26], [-2.05, 3.58, 3.3], [2.09, 3.58, 5.38], [-2.33, 2.05, 5.38], [-0.56, 4.09, 5.39], [-3.21, 4.6, 5.4], [0.33, 1.53, 5.39], [1.21, 6.12, 5.4], [4.75, 3.07, 5.39], [-0.26, 5.62, 7.56], [-1.13, 1.03, 7.53], [-4.66, 4.08, 7.54], [2.41, 5.11, 7.55], [0.62, 3.08, 7.55], [3.29, 2.56, 7.54], [-2.01, 3.58, 7.57], [2.11, 3.58, 9.63], [-3.16, 4.61, 9.69], [-0.52, 4.12, 9.69], [-2.3, 2.05, 9.67], [4.77, 3.08, 9.66], [1.21, 6.11, 9.68], [0.37, 1.53, 9.66], [-1.08, 1.08, 11.73], [-4.61, 4.03, 11.75], [0.68, 3.01, 11.79], [2.48, 5.1, 11.74], [3.32, 2.6, 11.76], [-2.04, 3.54, 11.85], [2.04, 3.54, 13.99], [-2.48, 5.1, 14.11], [-3.32, 2.6, 14.08], [-0.68, 3.01, 14.05], [4.61, 4.03, 14.1], [1.08, 1.08, 14.12], [-0.37, 1.53, 16.19], [-1.21, 6.11, 16.16], [-4.77, 3.08, 16.18], [3.16, 4.61, 16.16], [0.52, 4.11, 16.15], [2.3, 2.05, 16.17], [-2.11, 3.58, 16.21], [2.01, 3.58, 18.27], [-3.29, 2.56, 18.3], [-0.63, 3.07, 18.3], [-2.41, 5.11, 18.3], [1.13, 1.03, 18.31], [0.26, 5.62, 18.29], [4.66, 4.08, 18.3], [-1.2, 6.12, 20.44], [-0.33, 1.53, 20.45], [-4.75, 3.07, 20.45], [3.21, 4.6, 20.44], [0.56, 4.09, 20.46], [2.33, 2.05, 20.46], [-2.09, 3.58, 20.46], [2.05, 3.58, 22.54], [-3.25, 2.55, 22.58], [-0.61, 3.08, 22.59], [-2.38, 5.11, 22.59], [0.3, 5.62, 22.58], [1.16, 1.04, 22.59], [4.69, 4.07, 22.58], [1.5, 7.65, 3.26], [5.04, 4.62, 3.26], [5.9, 9.2, 3.25], [9.45, 6.13, 3.26], [6.8, 6.65, 3.26], [8.58, 8.68, 3.26], [4.15, 7.15, 3.3], [8.29, 7.15, 5.37], [3.86, 5.62, 5.38], [5.64, 7.66, 5.38], [2.98, 8.18, 5.38], [6.53, 5.11, 5.39], [7.4, 9.7, 5.39], [10.94, 6.65, 5.4], [5.94, 9.2, 7.53], [5.07, 4.6, 7.53], [1.52, 7.66, 7.53], [8.6, 8.68, 7.55], [6.84, 6.64, 7.54], [9.5, 6.14, 7.56], [4.18, 7.16, 7.56], [8.32, 7.15, 9.63], [3.03, 8.19, 9.65], [5.67, 7.65, 9.66], [3.91, 5.64, 9.65], [11.0, 6.63, 9.72], [7.43, 9.7, 9.67], [6.57, 5.11, 9.66], [5.91, 9.19, 11.72], [5.1, 4.67, 11.73], [1.62, 7.63, 11.73], [6.88, 6.62, 11.78], [8.6, 8.69, 11.76], [9.51, 6.16, 11.8], [4.17, 7.16, 11.82], [8.22, 7.16, 14.03], [3.79, 8.69, 14.08], [2.89, 6.15, 14.04], [5.51, 6.62, 14.06], [10.77, 7.63, 14.11], [6.48, 9.19, 14.12], [7.29, 4.67, 14.11], [5.82, 5.11, 16.18], [4.96, 9.7, 16.18], [1.39, 6.63, 16.13], [9.36, 8.19, 16.2], [6.72, 7.65, 16.18], [8.49, 5.63, 16.2], [4.07, 7.15, 16.21], [8.21, 7.16, 18.29], [2.9, 6.13, 18.29], [5.55, 6.64, 18.3], [3.79, 8.68, 18.29], [7.32, 4.6, 18.32], [6.45, 9.2, 18.32], [10.87, 7.65, 18.31], [4.99, 9.7, 20.45], [5.86, 5.11, 20.45], [1.45, 6.65, 20.44], [9.41, 8.18, 20.46], [6.76, 7.66, 20.46], [8.53, 5.62, 20.46], [4.1, 7.15, 20.48], [8.24, 7.15, 22.54], [2.94, 6.12, 22.59], [5.59, 6.65, 22.59], [3.81, 8.68, 22.59], [6.5, 9.2, 22.59], [7.35, 4.61, 22.59], [10.89, 7.65, 22.59], [-4.7, 11.23, 3.26], [-1.16, 8.19, 3.25], [-0.3, 12.77, 3.26], [3.25, 9.7, 3.26], [0.61, 10.23, 3.26], [2.38, 12.26, 3.26], [-2.05, 10.73, 3.3], [2.09, 10.73, 5.37], [-2.33, 9.2, 5.39], [-0.56, 11.24, 5.38], [-3.21, 11.75, 5.38], [0.33, 8.68, 5.41], [1.21, 13.28, 5.4], [4.75, 10.23, 5.39], [-0.26, 12.78, 7.53], [-1.14, 8.17, 7.55], [-4.67, 11.24, 7.53], [2.41, 12.26, 7.54], [0.63, 10.22, 7.55], [3.29, 9.71, 7.54], [-2.02, 10.73, 7.56], [2.12, 10.73, 9.63], [-3.17, 11.76, 9.66], [-0.54, 11.23, 9.66], [-2.31, 9.2, 9.68], [4.77, 10.23, 9.66], [1.23, 13.27, 9.67], [0.37, 8.68, 9.68], [-0.28, 12.77, 11.72], [-1.1, 8.26, 11.78], [-4.61, 11.21, 11.73], [0.64, 10.2, 11.77], [2.44, 12.28, 11.76], [3.31, 9.72, 11.76], [-2.0, 10.7, 11.83], [2.0, 10.7, 14.02], [-2.44, 12.28, 14.08], [-3.31, 9.72, 14.08], [-0.64, 10.2, 14.07], [4.61, 11.21, 14.11], [0.28, 12.76, 14.12], [1.1, 8.26, 14.06], [-0.37, 8.68, 16.16], [-1.23, 13.27, 16.18], [-4.76, 10.23, 16.19], [3.18, 11.76, 16.18], [0.54, 11.23, 16.18], [2.31, 9.2, 16.16], [-2.12, 10.73, 16.22], [2.02, 10.73, 18.28], [-3.29, 9.71, 18.31], [-0.64, 10.22, 18.29], [-2.41, 12.26, 18.3], [1.13, 8.17, 18.3], [0.25, 12.77, 18.32], [4.67, 11.24, 18.31], [-1.21, 13.28, 20.45], [-0.33, 8.68, 20.43], [-4.75, 10.23, 20.45], [3.21, 11.75, 20.46], [0.56, 11.24, 20.46], [2.33, 9.2, 20.46], [-2.09, 10.73, 20.48], [2.05, 10.73, 22.54], [-3.25, 9.7, 22.59], [-0.61, 10.23, 22.58], [-2.38, 12.26, 22.59], [0.3, 12.77, 22.59], [1.16, 8.19, 22.59], [4.7, 11.23, 22.59], [0.0, 5.6, 12.93]], "top_of_the_easiest_route_A": [[2.06, 3.58, 1.09], [-0.6, 4.1, 1.16], [-2.34, 2.05, 1.16], [-3.25, 4.58, 1.16], [0.36, 1.55, 1.19], [1.16, 6.06, 1.19], [4.67, 3.12, 1.19], [-4.67, 3.12, 24.66], [-0.36, 1.55, 24.66], [-1.16, 6.06, 24.66], [2.34, 2.05, 24.69], [3.25, 4.58, 24.69], [0.6, 4.1, 24.69], [-2.06, 3.58, 24.75], [8.26, 7.15, 1.09], [5.6, 7.68, 1.16], [3.85, 5.62, 1.16], [2.94, 8.16, 1.16], [6.56, 5.12, 1.19], [7.35, 9.64, 1.19], [10.87, 6.7, 1.19], [1.52, 6.7, 24.66], [5.83, 5.12, 24.66], [5.04, 9.64, 24.66], [8.54, 5.62, 24.69], [9.45, 8.16, 24.69], [6.8, 7.68, 24.69], [4.13, 7.15, 24.75], [2.06, 10.73, 1.09], [-0.6, 11.26, 1.16], [-2.34, 9.2, 1.16], [-3.25, 11.74, 1.16], [0.36, 8.7, 1.19], [1.16, 13.22, 1.19], [4.67, 10.27, 1.19], [-4.67, 10.27, 24.66], [-0.36, 8.7, 24.66], [-1.16, 13.22, 24.66], [2.34, 9.2, 24.69], [3.25, 11.74, 24.69], [0.6, 11.26, 24.69], [-2.06, 10.73, 24.75], [-4.72, 4.08, 3.26], [-1.18, 1.05, 3.25], [-0.32, 5.63, 3.25], [3.23, 2.56, 3.26], [0.59, 3.09, 3.27], [2.37, 5.12, 3.26], [-2.07, 3.59, 3.29], [2.06, 3.6, 5.37], [-2.37, 2.07, 5.4], [-0.6, 4.11, 5.39], [-3.25, 4.62, 5.38], [0.29, 1.56, 5.39], [1.17, 6.15, 5.4], [4.72, 3.1, 5.41], [-0.31, 5.67, 7.52], [-1.2, 1.07, 7.52], [-4.73, 4.12, 7.55], [2.35, 5.15, 7.54], [0.58, 3.1, 7.55], [3.24, 2.59, 7.54], [-2.07, 3.6, 7.52], [2.06, 3.62, 9.61], [-3.26, 4.65, 9.6], [-0.62, 4.14, 9.64], [-2.39, 2.11, 9.68], [4.71, 3.14, 9.68], [1.14, 6.15, 9.68], [0.3, 1.57, 9.63], [-0.53, 5.71, 11.78], [-1.2, 1.14, 11.75], [-3.89, 1.61, 11.79], [2.36, 5.21, 11.77], [3.3, 2.61, 11.8], [-1.99, 3.61, 11.81], [2.13, 3.57, 14.08], [-2.3, 5.06, 14.0], [-3.22, 2.49, 14.09], [-0.62, 3.0, 14.12], [4.72, 3.98, 14.11], [0.39, 5.54, 14.08], [1.17, 1.04, 14.09], [-0.29, 1.48, 16.19], [-1.16, 6.08, 16.18], [-4.69, 3.01, 16.18], [3.27, 4.56, 16.19], [0.61, 4.04, 16.18], [2.38, 2.0, 16.18], [-2.04, 3.56, 16.19], [2.08, 3.54, 18.29], [-3.22, 2.52, 18.3], [-0.58, 3.03, 18.3], [-2.36, 5.08, 18.28], [1.19, 0.99, 18.31], [0.31, 5.58, 18.3], [4.74, 4.05, 18.31], [-1.17, 6.1, 20.45], [-0.29, 1.51, 20.45], [-4.7, 3.05, 20.45], [3.25, 4.58, 20.46], [0.6, 4.07, 20.46], [2.37, 2.02, 20.46], [-2.06, 3.56, 20.47], [2.07, 3.56, 22.55], [-3.23, 2.54, 22.59], [-0.59, 3.06, 22.59], [-2.36, 5.09, 22.58], [0.32, 5.61, 22.59], [1.18, 1.03, 22.59], [4.72, 4.06, 22.59], [1.48, 7.66, 3.26], [5.02, 4.63, 3.26], [5.88, 9.21, 3.25], [9.43, 6.14, 3.26], [6.78, 6.66, 3.25], [8.56, 8.69, 3.26], [4.13, 7.17, 3.3], [8.25, 7.18, 5.38], [3.83, 5.65, 5.38], [5.6, 7.69, 5.38], [2.94, 8.2, 5.38], [6.49, 5.14, 5.41], [7.37, 9.73, 5.39], [10.9, 6.68, 5.38], [5.88, 9.24, 7.52], [5.01, 4.65, 7.54], [1.46, 7.69, 7.54], [8.54, 8.71, 7.55], [6.77, 6.69, 7.56], [9.43, 6.16, 7.54], [4.11, 7.19, 7.56], [8.28, 7.16, 9.65], [2.94, 8.24, 9.66], [5.55, 7.74, 9.64], [3.81, 5.68, 9.65], [10.86, 6.71, 9.65], [7.34, 9.74, 9.65], [6.52, 5.17, 9.71], [5.78, 9.3, 11.72], [5.02, 4.74, 11.75], [1.47, 7.68, 11.73], [6.66, 6.86, 11.75], [8.52, 8.72, 11.75], [8.37, 5.13, 12.0], [4.1, 7.18, 11.83], [8.27, 7.1, 13.95], [3.86, 8.65, 14.06], [2.96, 6.09, 14.1], [5.59, 6.56, 14.05], [10.92, 7.57, 14.09], [6.58, 9.13, 14.08], [7.34, 4.48, 14.08], [5.91, 5.06, 16.18], [5.05, 9.64, 16.17], [1.5, 6.61, 16.18], [9.45, 8.12, 16.15], [6.82, 7.59, 16.14], [8.57, 5.57, 16.14], [4.16, 7.12, 16.21], [8.27, 7.11, 18.27], [2.97, 6.1, 18.3], [5.62, 6.61, 18.3], [3.85, 8.65, 18.3], [7.39, 4.57, 18.31], [6.51, 9.15, 18.3], [10.92, 7.62, 18.32], [5.03, 9.68, 20.45], [5.9, 5.08, 20.45], [1.49, 6.62, 20.45], [9.45, 8.15, 20.45], [6.8, 7.64, 20.45], [8.57, 5.6, 20.46], [4.14, 7.13, 20.48], [8.26, 7.14, 22.54], [2.96, 6.12, 22.59], [5.61, 6.64, 22.58], [3.83, 8.67, 22.59], [6.52, 9.18, 22.59], [7.37, 4.6, 22.59], [10.91, 7.64, 22.59], [-4.71, 11.24, 3.25], [-1.18, 8.21, 3.26], [-0.32, 12.79, 3.26], [3.23, 9.72, 3.26], [0.58, 10.24, 3.26], [2.36, 12.27, 3.26], [-2.07, 10.74, 3.3], [2.06, 10.76, 5.36], [-2.37, 9.22, 5.4], [-0.6, 11.27, 5.39], [-3.25, 11.78, 5.4], [0.29, 8.71, 5.4], [1.16, 13.31, 5.4], [4.7, 10.25, 5.39], [-0.31, 12.82, 7.55], [-1.2, 8.21, 7.53], [-4.73, 11.27, 7.52], [2.34, 12.31, 7.55], [0.57, 10.26, 7.55], [3.22, 9.75, 7.54], [-2.08, 10.77, 7.57], [2.04, 10.78, 9.62], [-3.26, 11.82, 9.68], [-0.6, 11.28, 9.67], [-2.38, 9.25, 9.67], [4.68, 10.3, 9.64], [1.16, 13.36, 9.71], [0.29, 8.73, 9.66], [-0.39, 12.8, 11.76], [-1.18, 8.3, 11.75], [-4.65, 11.16, 11.76], [0.56, 10.24, 11.76], [3.24, 9.85, 11.77], [-2.06, 10.82, 11.83], [2.08, 10.69, 14.02], [-2.33, 12.23, 14.1], [-3.22, 9.65, 14.07], [-0.59, 10.14, 14.08], [4.7, 11.14, 14.11], [0.38, 12.7, 14.11], [1.18, 8.18, 14.12], [-0.3, 8.64, 16.18], [-1.15, 13.22, 16.2], [-4.69, 10.19, 16.16], [3.26, 11.7, 16.18], [0.6, 11.18, 16.19], [2.39, 9.16, 16.18], [-2.05, 10.68, 16.22], [2.08, 10.69, 18.29], [-3.23, 9.66, 18.29], [-0.58, 10.18, 18.31], [-2.35, 12.22, 18.31], [1.19, 8.15, 18.32], [0.32, 12.74, 18.32], [4.73, 11.2, 18.31], [-1.17, 13.26, 20.46], [-0.29, 8.66, 20.45], [-4.71, 10.2, 20.45], [3.25, 11.73, 20.46], [0.6, 11.22, 20.46], [2.37, 9.18, 20.46], [-2.06, 10.71, 20.48], [2.07, 10.72, 22.55], [-3.24, 9.69, 22.58], [-0.59, 10.22, 22.59], [-2.37, 12.24, 22.59], [0.32, 12.76, 22.59], [1.17, 8.18, 22.59], [4.71, 11.21, 22.59], [0.67, 3.12, 11.86]]}, "run_times": ["search for forms and paths on the learned potential PET-MAD, 19 runs (95 to 252 atoms): 2 to 3,198 s each on 8 vCPUs (AMD EPYC, AMD EPYC 9755, Intel Xeon).", "search for forms and paths on the learned potential PET-MAD, 2 runs (251 to 253 atoms): 6,057 to 22,664 s each on 16 vCPUs (AMD EPYC 9755).", "force constants on the learned potential PET-MAD, from which DFT's optimiser starts, 16 runs (251 to 252 atoms): 131 to 660 s each on 8 vCPUs (AMD EPYC 9755).", "r²SCAN relaxations of forms, paths and saddles in the DFT code, 23 runs (251 to 252 atoms): 15 to 108 s each on one H100.", "r²SCAN single point, with a search for lower electronic states, in the DFT code, 12 runs (251 to 252 atoms): 83 to 150 s each on one H100.", "PBEsol stresses of the perfect crystal, for its lattice, in the DFT code (2 atoms): 13 s on 16 vCPUs (AMD EPYC).", "PBEsol single point, with a search for lower electronic states, in the DFT code, 5 runs (251 to 252 atoms): 45 to 50 s each on one H100.", "RPBE stresses of the perfect crystal, for its lattice, in the DFT code (2 atoms): 13 s on 16 vCPUs (AMD EPYC).", "RPBE single point, with a search for lower electronic states, in the DFT code, 5 runs (251 to 252 atoms): 44 to 61 s each on one H100.", "r²SCAN single point, with a search for lower electronic states, in the DFT code (252 atoms): 91 s on one H200.", "PBEsol single point, with a search for lower electronic states, in the DFT code (252 atoms): 43 s on one H200.", "RPBE single point, with a search for lower electronic states, in the DFT code (252 atoms): 50 s on one H200.", "r²SCAN relaxations of forms, paths and saddles in the DFT code, 8 runs (95 to 96 atoms): 200 to 786 s each on 8 vCPUs (AMD EPYC, AMD EPYC 9755).", "r²SCAN single point, with a search for lower electronic states, in the DFT code, 8 runs (95 to 96 atoms): 676 to 1,234 s each on 8 vCPUs (AMD EPYC, AMD EPYC 9755).", "PBEsol single point, with a search for lower electronic states, in the DFT code, 5 runs (95 to 96 atoms): 238 to 460 s each on 8 vCPUs (AMD EPYC, Intel Xeon).", "RPBE single point, with a search for lower electronic states, in the DFT code, 5 runs (95 to 96 atoms): 251 to 558 s each on 8 vCPUs (AMD EPYC, AMD EPYC 9755, Intel Xeon)."]}